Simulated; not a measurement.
{"material": "TaRh₃ on ZnO(0001)", "family": "contacts to zinc oxide and gallium oxide", "design": {"semiconductor": "ZnO", "face": "(0001)", "contact": "TaRh3"}, "name": "TaRh₃ on ZnO(0001)", "semiconductor": "ZnO", "semiconductor_face": "(0001)", "contact": "TaRh3", "contact_structure": "relaxed from COD 1537859", "contact_space_group": "Pm-3m", "spin": "none, so any magnetic order is left out", "terminating_element": null, "segregated_element": null, "method": "Periodic cells of alternating semiconductor and contact, each with two interfaces and its own orientation of the contact, which takes the strain. The learned potential PET-MAD chose each cell's endings and arrangement. Our DFT code then relaxed all but the semiconductor's middle in r²SCAN (PAW, 480 eV). A barrier joins r²SCAN's Fermi level to the bulk's HSE06 band edges through the electrostatic potential in that middle, with spin–orbit coupling in the valence edge. It is the named face's, and the interface energy is the mean of that face's and the opposite one's. The interface energy is against the bulk semiconductor and the strained contact, whose strain energy is the learned potential's, at the chemical potentials given, which are in the middle of any range that is left free, and against the pure element for any added atoms. That with no reservoir has each cell at the potentials that favour it least, of those that the two crystals allow. A relaxation has settled once its forces are under 0.12 eV/Å and the next step promises under 0.03 eV, or once they are under 0.35 eV/Å and two steps have gained under 0.03 eV.", "check_against_measurements": {"summary": "This method failed its comparison with measurements on such contacts. Against published electron barriers of 28 contacts on ZnO and β-Ga₂O₃, it was 0.57 eV off (root mean square), and 0.28 eV too low on average. The difference between two contacts was 0.75 eV off, which is worse than the 0.25 eV of predicting none, as it makes barriers vary with the metal far more than measured ones do. Compounds and interface energies are unchecked. That comparison came before the search was made to favour stoichiometric faces, and a rerun of most of its cases was still worse than predicting none. The calculated gaps of ZnO and β-Ga₂O₃ are only 2.50 and 4.19 eV, against a measured 3.35 (as quoted in Allen's thesis, University of Canterbury, 2008) and 4.88 (as quoted by Mock et al., Physical Review B 96, 245205, 2017), so hole barriers are probably too low. So these values are this method's, and aren't known to be a real contact's.", "properties": {}}, "notes": ["on this polar face the barrier is rough, as the potential's slope in the semiconductor's middle is followed in a straight line to the face", "every interface is clean and at 0 K; the search lets the outer 3 to 4 Å of each crystal mix, which for a reactive metal can take up most or all of the contact, as that may be only 11 Å thick", "the search is short and can miss the lowest arrangement, and the barriers have no image lowering or band bending", "the k-mesh is shifted to leave out the zone's centre, so states at a band's very edge aren't sampled; a negative barrier means that the Fermi level lies in the band, and its size is rough", "VASP supplied the band edges' small steps from the k-mesh to the true extrema, and the spin–orbit shift", "in choosing the cells, any more or less O than a stoichiometric face has was priced at whichever end of the semiconductor's range of chemical potentials favours it least", "the search could add or remove outer atoms, so the element that meets the contact needn't be the one that usually ends this face"], "caution": "Some of these results are doubtful; see the notes after them.", "electron_barrier_eV": -0.41, "hole_barrier_eV": 2.91, "hse06_band_gap_eV": 2.5, "interface_energy_J_per_m2": 1.09, "interface_energy_with_no_reservoir_J_per_m2": 1.71, "values_are": "means over the cells", "cells_without_a_result": 0, "barrier_standard_error_eV": 0.28, "barrier_standard_error_is": "from these cells' scatter", "chemical_potentials_against_the_elements_eV": {"Zn": -1.64, "O": -1.64, "Ta": -1.3, "Rh": -0.43}, "cells": [{"contact_face": "(100)", "contact_strains_percent": [2.7, -1.2], "area_angstrom2": 45.4, "formula": "O45Rh34Ta13Zn45", "electron_barrier_eV": -0.13, "hole_barrier_eV": 2.63, "interface_energy_J_per_m2": 1.37, "rough_electron_barrier_at_the_opposite_face_eV": 0.42, "k_mesh": [6, 4, 1], "largest_force_eV_per_angstrom": 0.067, "relaxation_settled": true, "thickest_mixed_layer_angstrom": 0.8, "contact_atoms": 47, "contact_atoms_over_3.6_angstrom_from_the_semiconductors": 27, "structure_from_the_learned_potential": {"lattice_angstrom": [[0.0, 5.61, 0.0], [-8.097, -2.805, 0.0], [1.094, 0.933, 38.983]], "species": ["Rh", "Rh", "Rh", "Rh", "Rh", "Rh", "Zn", "Ta", "Ta", "Rh", "O", "Ta", "O", "O", "O", "O", "Zn", "Zn", "Zn", "Zn", "O", "O", "O", "O", "O", "Zn", "Zn", "Zn", "Zn", "Zn", "O", "O", "O", "O", "O", "Zn", "Zn", "Zn", "Zn", "Zn", "O", "O", "O", "O", "O", "Zn", "Zn", "Zn", "Zn", "Zn", "O", "O", "O", "O", "O", "Zn", "Zn", "Zn", "Zn", "Zn", "O", "O", "O", "O", "O", "Zn", "Zn", "Zn", "Zn", "Zn", "O", "O", "O", "O", "O", "Zn", "Zn", "Zn", "Zn", "Zn", "O", "O", "O", "O", "O", "Zn", "Zn", "Zn", "Zn", "Zn", "O", "O", "O", "O", "O", "Ta", "Zn", "Zn", "Zn", "Zn", "Zn", "Rh", "Rh", "Rh", "Rh", "Rh", "Rh", "Ta", "Ta", "Rh", "Ta", "Rh", "Rh", "Rh", "Rh", "Rh", "Rh", "Rh", "Rh", "Rh", "Rh", "Rh", "Ta", "Ta", "Ta", "Rh", "Rh", "Rh", "Rh", "Rh", "Rh", "Rh", "Rh", "Rh", "Ta", "Ta", "Ta"], "cartesian_positions_angstrom": [[-4.105, 4.159, -14.378], [-1.307, 1.279, -14.285], [-1.328, 4.142, -14.28], [-6.788, -1.475, -14.235], [-6.785, 1.231, -14.221], [-4.101, 1.303, -14.177], [-2.597, 2.72, -12.722], [-2.719, -0.05, -12.513], [-5.497, 2.694, -12.485], [-8.091, 2.657, -12.299], [-4.175, -1.415, -12.193], [-7.954, -0.249, -11.942], [-1.531, 2.722, -10.923], [-6.542, -0.156, -10.751], [-4.967, 2.53, -10.574], [-3.109, 0.114, -10.577], [-1.242, 4.921, -10.096], [-4.843, -0.94, -10.1], [-6.834, 1.936, -10.06], [-3.119, 1.973, -9.946], [-1.601, 4.68, -8.22], [-4.837, -0.941, -8.182], [-6.522, 1.851, -8.167], [-3.231, 1.907, -8.059], [-0.008, 1.843, -8.074], [-6.524, -0.043, -7.547], [-1.536, 2.816, -7.503], [-3.214, -0.013, -7.517], [-4.912, 2.794, -7.505], [-0.01, 0.046, -7.461], [-6.461, 0.001, -5.555], [-3.239, 0.0, -5.558], [-4.868, 2.807, -5.547], [-0.002, -0.011, -5.502], [-1.625, 2.818, -5.525], [0.007, 1.88, -4.913], [-4.859, -0.934, -4.904], [-6.477, 1.855, -4.898], [-1.628, 4.676, -4.89], [-3.24, 1.874, -4.912], [0.0, 1.87, -2.929], [-4.858, -0.935, -2.929], [-6.478, 1.87, -2.929], [-1.619, 4.675, -2.929], [-3.239, 1.87, -2.929], [-6.478, 0.0, -2.296], [-3.239, 0.0, -2.296], [-4.858, 2.805, -2.296], [0.0, 0.0, -2.296], [-1.619, 2.805, -2.296], [-6.478, 0.0, -0.316], [-3.239, 0.0, -0.316], [-4.858, 2.805, -0.316], [0.0, 0.0, -0.316], [-1.619, 2.805, -0.316], [0.0, 1.87, 0.316], [-4.858, -0.935, 0.316], [-6.478, 1.87, 0.316], [-1.619, 4.675, 0.316], [-3.239, 1.87, 0.316], [0.0, 1.87, 2.296], [-4.858, -0.935, 2.296], [-6.478, 1.87, 2.296], [-1.619, 4.675, 2.296], [-3.239, 1.87, 2.296], [-6.478, 0.0, 2.929], [-3.239, 0.0, 2.929], [-4.858, 2.805, 2.929], [0.0, 0.0, 2.929], [-1.619, 2.805, 2.929], [-6.465, 0.004, 4.905], [-3.251, 0.0, 4.918], [-4.871, 2.808, 4.905], [0.012, 0.0, 4.918], [-1.62, 2.8, 4.914], [0.019, 1.879, 5.514], [-4.87, -0.948, 5.552], [-6.467, 1.857, 5.552], [-1.62, 4.679, 5.488], [-3.259, 1.879, 5.514], [-1.62, 4.689, 7.487], [-3.267, 1.894, 7.501], [-8.07, -0.91, 7.501], [-4.86, -0.963, 7.538], [-6.476, 1.843, 7.539], [-1.621, 2.817, 8.023], [-8.08, 2.815, 8.029], [-3.259, 0.009, 8.03], [-4.876, 2.796, 8.24], [-6.461, -0.009, 8.239], [-1.622, 2.6, 10.013], [-0.165, 0.177, 10.031], [-3.071, 0.171, 10.031], [-5.101, 2.66, 10.186], [-6.231, -0.144, 10.186], [-1.62, 0.953, 10.937], [-6.705, -1.918, 11.153], [-4.626, 0.888, 11.156], [-4.166, 3.7, 11.489], [-7.168, 0.895, 11.487], [-1.618, 3.683, 11.665], [-0.249, 5.119, 13.19], [-2.986, -0.489, 13.192], [-2.98, 2.171, 13.21], [-0.253, 2.172, 13.21], [-5.672, 2.224, 13.26], [-5.658, -0.58, 13.261], [-7.019, 0.849, 15.063], [-4.314, 3.653, 15.061], [-1.617, 3.645, 15.042], [-1.618, 0.85, 15.082], [-4.318, 0.834, 15.108], [-7.012, -1.972, 15.108], [-2.965, -0.568, 17.021], [-0.272, 2.247, 17.02], [-5.667, 2.244, 17.029], [-5.666, -0.56, 17.029], [-2.964, 2.247, 17.021], [-0.271, 5.042, 17.024], [-4.314, 0.84, 18.94], [-1.615, 3.642, 18.947], [-7.02, -1.964, 18.938], [-4.309, 3.65, 18.924], [-1.623, 0.844, 18.919], [-7.019, 0.842, 18.924], [-2.97, -0.562, 20.867], [-0.266, 2.243, 20.872], [-5.668, 2.244, 20.856], [-5.662, -0.563, 20.864], [-2.97, 2.245, 20.866], [-0.272, 5.053, 20.873], [-4.338, 0.874, 22.792], [-1.619, 3.629, 22.8], [-6.99, -1.969, 22.788], [-4.339, 3.641, 22.777], [-1.598, 0.839, 22.793], [-7.022, 0.849, 22.727]]}, "structure_relaxed_in_r2scan": {"lattice_angstrom": [[0.0, 5.61, 0.0], [-8.097, -2.805, 0.0], [1.087, 0.934, 38.95]], "species": ["Rh", "Rh", "Rh", "Rh", "Rh", "Rh", "Zn", "Ta", "Ta", "Rh", "O", "Ta", "O", "O", "O", "O", "Zn", "Zn", "Zn", "Zn", "O", "O", "O", "O", "O", "Zn", "Zn", "Zn", "Zn", "Zn", "O", "O", "O", "O", "O", "Zn", "Zn", "Zn", "Zn", "Zn", "O", "O", "O", "O", "O", "Zn", "Zn", "Zn", "Zn", "Zn", "O", "O", "O", "O", "O", "Zn", "Zn", "Zn", "Zn", "Zn", "O", "O", "O", "O", "O", "Zn", "Zn", "Zn", "Zn", "Zn", "O", "O", "O", "O", "O", "Zn", "Zn", "Zn", "Zn", "Zn", "O", "O", "O", "O", "O", "Zn", "Zn", "Zn", "Zn", "Zn", "O", "O", "O", "O", "O", "Ta", "Zn", "Zn", "Zn", "Zn", "Zn", "Rh", "Rh", "Rh", "Rh", "Rh", "Rh", "Ta", "Ta", "Rh", "Ta", "Rh", "Rh", "Rh", "Rh", "Rh", "Rh", "Rh", "Rh", "Rh", "Rh", "Rh", "Ta", "Ta", "Ta", "Rh", "Rh", "Rh", "Rh", "Rh", "Rh", "Rh", "Rh", "Rh", "Ta", "Ta", "Ta"], "cartesian_positions_angstrom": [[-4.088, 4.142, -14.374], [-1.306, 1.306, -14.292], [-1.326, 4.135, -14.276], [-6.767, -1.484, -14.242], [-6.773, 1.191, -14.167], [-4.087, 1.318, -14.184], [-2.593, 2.723, -12.701], [-2.724, -0.057, -12.525], [-5.478, 2.683, -12.473], [-8.107, 2.699, -12.276], [-4.159, -1.43, -12.173], [-7.954, -0.345, -11.909], [-1.548, 2.741, -10.91], [-6.536, -0.15, -10.74], [-4.981, 2.502, -10.564], [-3.095, 0.109, -10.577], [-1.237, 4.908, -10.105], [-4.843, -0.921, -10.116], [-6.857, 1.952, -10.066], [-3.12, 1.966, -9.946], [-1.605, 4.677, -8.214], [-4.837, -0.941, -8.193], [-6.524, 1.853, -8.16], [-3.233, 1.906, -8.056], [-0.011, 1.847, -8.047], [-6.519, -0.039, -7.552], [-1.543, 2.821, -7.495], [-3.216, -0.013, -7.521], [-4.914, 2.798, -7.514], [-0.014, 0.04, -7.462], [-6.458, 0.001, -5.549], [-3.239, -0.0, -5.555], [-4.87, 2.807, -5.547], [-0.003, -0.011, -5.494], [-1.627, 2.819, -5.511], [0.008, 1.88, -4.92], [-4.858, -0.934, -4.907], [-6.477, 1.856, -4.903], [-1.628, 4.679, -4.892], [-3.243, 1.874, -4.916], [0.0, 1.87, -2.929], [-4.858, -0.935, -2.929], [-6.478, 1.87, -2.929], [-1.619, 4.675, -2.929], [-3.239, 1.87, -2.929], [-6.478, 0.0, -2.296], [-3.239, 0.0, -2.296], [-4.858, 2.805, -2.296], [0.0, 0.0, -2.296], [-1.619, 2.805, -2.296], [-6.478, 0.0, -0.316], [-3.239, 0.0, -0.316], [-4.858, 2.805, -0.316], [0.0, 0.0, -0.316], [-1.619, 2.805, -0.316], [0.0, 1.87, 0.316], [-4.858, -0.935, 0.316], [-6.478, 1.87, 0.316], [-1.619, 4.675, 0.316], [-3.239, 1.87, 0.316], [0.0, 1.87, 2.296], [-4.858, -0.935, 2.296], [-6.478, 1.87, 2.296], [-1.619, 4.675, 2.296], [-3.239, 1.87, 2.296], [-6.478, 0.0, 2.929], [-3.239, 0.0, 2.929], [-4.858, 2.805, 2.929], [0.0, 0.0, 2.929], [-1.619, 2.805, 2.929], [-6.464, 0.008, 4.904], [-3.253, 0.003, 4.917], [-4.872, 2.812, 4.904], [0.014, 0.003, 4.917], [-1.62, 2.803, 4.911], [0.02, 1.884, 5.517], [-4.871, -0.944, 5.56], [-6.465, 1.861, 5.56], [-1.62, 4.683, 5.491], [-3.259, 1.884, 5.518], [-1.62, 4.695, 7.484], [-3.271, 1.906, 7.498], [-8.065, -0.898, 7.497], [-4.864, -0.957, 7.544], [-6.472, 1.848, 7.544], [-1.62, 2.825, 8.037], [-8.078, 2.823, 8.035], [-3.259, 0.018, 8.036], [-4.874, 2.804, 8.263], [-6.463, -0.001, 8.261], [-1.616, 2.608, 10.01], [-0.152, 0.194, 10.02], [-3.085, 0.192, 10.021], [-5.098, 2.674, 10.204], [-6.239, -0.129, 10.202], [-1.619, 0.957, 10.908], [-6.695, -1.932, 11.154], [-4.637, 0.869, 11.159], [-4.144, 3.668, 11.528], [-7.191, 0.87, 11.522], [-1.617, 3.668, 11.723], [-0.244, 5.133, 13.191], [-2.997, -0.481, 13.19], [-2.985, 2.149, 13.218], [-0.239, 2.152, 13.218], [-5.669, 2.209, 13.273], [-5.666, -0.594, 13.269], [-7.018, 0.852, 15.065], [-4.314, 3.65, 15.059], [-1.619, 3.646, 15.03], [-1.618, 0.839, 15.091], [-4.324, 0.829, 15.126], [-7.007, -1.983, 15.129], [-2.965, -0.577, 17.013], [-0.272, 2.247, 17.007], [-5.666, 2.237, 17.034], [-5.666, -0.566, 17.027], [-2.966, 2.243, 17.007], [-0.268, 5.036, 17.011], [-4.31, 0.832, 18.932], [-1.614, 3.643, 18.938], [-7.022, -1.963, 18.929], [-4.312, 3.639, 18.922], [-1.621, 0.841, 18.915], [-7.019, 0.835, 18.922], [-2.973, -0.567, 20.857], [-0.267, 2.24, 20.859], [-5.668, 2.24, 20.839], [-5.66, -0.567, 20.844], [-2.97, 2.241, 20.852], [-0.278, 5.052, 20.854], [-4.349, 0.865, 22.783], [-1.615, 3.636, 22.784], [-6.989, -1.981, 22.766], [-4.351, 3.63, 22.771], [-1.595, 0.837, 22.789], [-7.018, 0.854, 22.722]]}}, {"contact_face": "(111)", "contact_strains_percent": [2.7, 2.7], "area_angstrom2": 27.3, "formula": "O28Rh15Ta6Zn27", "electron_barrier_eV": -0.69, "hole_barrier_eV": 3.19, "interface_energy_J_per_m2": 0.81, "rough_electron_barrier_at_the_opposite_face_eV": 0.72, "k_mesh": [6, 6, 1], "largest_force_eV_per_angstrom": 0.079, "relaxation_settled": true, "thickest_mixed_layer_angstrom": 2.4, "contact_atoms": 21, "contact_atoms_over_3.6_angstrom_from_the_semiconductors": 9, "structure_from_the_learned_potential": {"lattice_angstrom": [[0.0, 5.61, 0.0], [-4.858, -2.805, 0.0], [0.21, -4.152, 36.028]], "species": ["Rh", "Rh", "Rh", "Ta", "Zn", "O", "Ta", "O", "O", "O", "Zn", "Zn", "O", "O", "O", "Zn", "Zn", "Zn", "O", "O", "O", "Zn", "Zn", "Zn", "O", "O", "O", "Zn", "Zn", "Zn", "O", "O", "O", "Zn", "Zn", "Zn", "O", "O", "O", "Zn", "Zn", "Zn", "O", "O", "O", "Zn", "Zn", "Zn", "Zn", "Zn", "O", "O", "O", "Zn", "Zn", "O", "O", "O", "Ta", "Zn", "Rh", "Rh", "Rh", "Zn", "Rh", "Rh", "Rh", "Ta", "Rh", "Rh", "Rh", "Ta", "Rh", "Rh", "Rh", "Ta"], "cartesian_positions_angstrom": [[-1.083, 1.844, -14.116], [-3.457, 0.484, -14.075], [-3.458, 3.22, -14.07], [-1.046, 4.662, -13.748], [-4.315, -0.951, -12.234], [-0.81, 4.655, -11.858], [-3.234, 1.853, -11.696], [-1.416, 1.854, -11.227], [-3.65, 0.316, -10.661], [-3.656, 3.392, -10.668], [-1.989, -0.958, -10.272], [-0.204, 1.862, -9.761], [-1.623, 4.681, -8.382], [-0.008, 1.878, -7.943], [-3.204, 1.876, -8.075], [-3.177, 0.061, -7.51], [-4.827, 2.712, -7.538], [-1.7, 2.862, -7.468], [-3.225, -0.009, -5.537], [-0.016, -0.011, -5.557], [-1.618, 2.829, -5.511], [0.002, 1.862, -4.924], [-1.617, 4.687, -4.88], [-3.246, 1.869, -4.913], [0.0, 1.87, -2.929], [-1.619, 4.675, -2.929], [-3.239, 1.87, -2.929], [-3.239, 0.0, -2.296], [0.0, 0.0, -2.296], [-1.619, 2.805, -2.296], [-3.239, 0.0, -0.316], [0.0, 0.0, -0.316], [-1.619, 2.805, -0.316], [0.0, 1.87, 0.316], [-1.619, 4.675, 0.316], [-3.239, 1.87, 0.316], [0.0, 1.87, 2.296], [-1.619, 4.675, 2.296], [-3.239, 1.87, 2.296], [-3.239, 0.0, 2.929], [0.0, 0.0, 2.929], [-1.619, 2.805, 2.929], [-3.236, -0.005, 4.922], [-0.004, -0.002, 4.931], [-1.622, 2.812, 4.927], [-0.001, 1.872, 5.503], [-1.624, 4.676, 5.53], [-3.238, 1.862, 5.503], [0.014, 0.002, 8.058], [-1.619, 2.793, 8.079], [-0.002, 1.877, 7.507], [-3.229, 1.848, 7.508], [-1.63, 4.683, 7.552], [-3.258, 0.004, 8.127], [-0.044, 3.826, 11.152], [-3.417, -0.121, 10.176], [0.264, 0.054, 10.043], [-1.677, 2.833, 10.104], [-3.091, -1.83, 10.984], [-1.302, 0.73, 11.215], [-1.63, -0.981, 13.102], [0.763, 0.403, 13.153], [-1.605, 1.916, 13.316], [0.884, 3.24, 13.378], [1.573, 1.868, 15.404], [-0.87, -2.263, 15.444], [1.572, -0.878, 15.447], [-0.928, 0.514, 15.403], [-0.047, 1.899, 17.59], [-2.484, 0.488, 17.592], [-0.039, -0.893, 17.614], [-2.476, -2.294, 17.598], [-1.682, -0.872, 19.79], [0.714, 0.511, 19.812], [-1.684, 1.888, 19.779], [0.706, 3.32, 19.806]]}, "structure_relaxed_in_r2scan": {"lattice_angstrom": [[0.0, 5.61, 0.0], [-4.858, -2.805, 0.0], [0.196, -4.143, 36.001]], "species": ["Rh", "Rh", "Rh", "Ta", "Zn", "O", "Ta", "O", "O", "O", "Zn", "Zn", "O", "O", "O", "Zn", "Zn", "Zn", "O", "O", "O", "Zn", "Zn", "Zn", "O", "O", "O", "Zn", "Zn", "Zn", "O", "O", "O", "Zn", "Zn", "Zn", "O", "O", "O", "Zn", "Zn", "Zn", "O", "O", "O", "Zn", "Zn", "Zn", "Zn", "Zn", "O", "O", "O", "Zn", "Zn", "O", "O", "O", "Ta", "Zn", "Rh", "Rh", "Rh", "Zn", "Rh", "Rh", "Rh", "Ta", "Rh", "Rh", "Rh", "Ta", "Rh", "Rh", "Rh", "Ta"], "cartesian_positions_angstrom": [[-1.04, 1.856, -14.088], [-3.436, 0.463, -14.057], [-3.44, 3.253, -14.057], [-0.991, 4.675, -13.777], [-4.271, -0.944, -12.206], [-0.744, 4.659, -11.863], [-3.281, 1.847, -11.68], [-1.427, 1.857, -11.252], [-3.633, 0.315, -10.614], [-3.636, 3.403, -10.637], [-1.972, -0.963, -10.303], [-0.206, 1.856, -9.789], [-1.63, 4.679, -8.393], [-0.031, 1.874, -7.96], [-3.223, 1.876, -8.018], [-3.191, 0.045, -7.527], [-4.852, 2.718, -7.538], [-1.705, 2.868, -7.474], [-3.23, -0.016, -5.538], [-0.024, -0.01, -5.546], [-1.62, 2.83, -5.506], [-0.002, 1.864, -4.928], [-1.624, 4.687, -4.883], [-3.249, 1.866, -4.929], [0.0, 1.87, -2.929], [-1.619, 4.675, -2.929], [-3.239, 1.87, -2.929], [-3.239, 0.0, -2.296], [0.0, 0.0, -2.296], [-1.619, 2.805, -2.296], [-3.239, 0.0, -0.316], [0.0, 0.0, -0.316], [-1.619, 2.805, -0.316], [0.0, 1.87, 0.316], [-1.619, 4.675, 0.316], [-3.239, 1.87, 0.316], [0.0, 1.87, 2.296], [-1.619, 4.675, 2.296], [-3.239, 1.87, 2.296], [-3.239, 0.0, 2.929], [0.0, 0.0, 2.929], [-1.619, 2.805, 2.929], [-3.235, -0.01, 4.914], [-0.007, -0.009, 4.924], [-1.622, 2.81, 4.918], [-0.003, 1.87, 5.509], [-1.626, 4.672, 5.55], [-3.237, 1.86, 5.509], [0.018, -0.005, 8.078], [-1.618, 2.776, 8.12], [-0.007, 1.87, 7.499], [-3.226, 1.838, 7.499], [-1.632, 4.671, 7.565], [-3.266, 0.001, 8.15], [-0.045, 3.852, 11.148], [-3.455, -0.122, 10.17], [0.28, 0.038, 10.043], [-1.686, 2.755, 10.131], [-3.072, -1.813, 10.989], [-1.278, 0.743, 11.212], [-1.611, -0.976, 13.086], [0.764, 0.414, 13.138], [-1.62, 1.927, 13.319], [0.896, 3.242, 13.37], [1.58, 1.878, 15.414], [-0.866, -2.26, 15.45], [1.561, -0.874, 15.454], [-0.939, 0.544, 15.392], [-0.038, 1.899, 17.586], [-2.472, 0.498, 17.592], [-0.049, -0.877, 17.601], [-2.463, -2.288, 17.579], [-1.676, -0.866, 19.776], [0.726, 0.516, 19.8], [-1.679, 1.903, 19.766], [0.684, 3.32, 19.792]]}}], "notes_on_the_results": {"notes": ["at electron barriers under 0.37 eV the Fermi level is inside r²SCAN's own conduction band, whose electrons may hold the barrier up", "in 1 of its 2 cells the two crystals have mixed, so the interface isn't abrupt: the barrier there is that of the mixed layer found, and not of the contact's own crystal and face, and the interface energy includes the heat of that reaction, as far as this thin cell and short search let it go", "the search could add or remove atoms at the chemical potentials given, as if from a reservoir, and the interface energy includes what that gained; had the two crystals been their only source, with pure elements left over, the same cells would give 1.71 J/m², or less if those elements reacted in turn"]}, "run_times": ["structure search with the learned potential PET-MAD, 2 runs (76 to 137 atoms): 302 to 565 s each on 16 vCPUs (AMD EPYC).", "r²SCAN relaxation in our DFT code, 2 runs (76 to 137 atoms): 96 to 272 s each on 16 vCPUs (AMD EPYC).", "r²SCAN single point in our DFT code (137 atoms): 667 s on 16 vCPUs (AMD EPYC).", "r²SCAN single point in our DFT code (76 atoms): 65 s on 16 vCPUs (AMD EPYC)."]}